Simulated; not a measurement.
{"formula": "C9H12Cl2CuN4", "space_group": "P-1", "property": "magnetic ground state among collinear orders", "method": {"name": "r²SCAN+rVV10", "program": "dft", "known_error": "On insulators without a U in our tests, it told rightly whether a magnet has a net moment or is an antiferromagnet in 124 of 135, missed measured ordered moments by 0.4 μB on average, and gave an order to 9 of 22 that really have none. Its competing phases and elements may have used any of our builds. Put on one zero, their energies agreed within 0.13 meV per atom in nine of ten, but about one magnetic run in fifty ended in another state."}, "notes": ["The moments are spins alone, and a site's is that within a sphere whose radius is about 0.4 of its atom's shortest bond.", "A label such as N1 counts that element's sites, in the structure's order.", "r²SCAN binds monovalent Cu in halides too weakly against divalent Cu and the metal, by 0.3 to 0.5 eV for each Cu atom in our tests against measurement. So it makes the real CuCl, CuBr and CuI unstable, and halides with less Cu too stable.", "Without a U, the gap in r²SCAN+rVV10 of a compound with moments on an open d shell can be several times too narrow."], "caution": "Some of these results are doubtful; see the notes after them.", "structure": {"cell": {"a": 8.118, "b": 9.127, "c": 9.236, "alpha": 66.61, "beta": 64.41, "gamma": 78.57}, "sites": [["Cu", "2i", 0.1617, 0.3773, 0.1311], ["C", "2i", 0.0236, 0.951, 0.1985], ["C", "2i", 0.0592, 0.6789, 0.5187], ["C", "2i", 0.0918, 0.0709, 0.6197], ["C", "2i", 0.1997, 0.6244, 0.3949], ["C", "2i", 0.2431, 0.9845, 0.5463], ["C", "2i", 0.2687, 0.4868, 0.4909], ["C", "2i", 0.3054, 0.0633, 0.3676], ["C", "2i", 0.423, 0.3763, 0.4368], ["C", "2i", 0.4711, 0.0226, 0.2342], ["N", "2i", 0.0432, 0.584, 0.6765], ["N", "2i", 0.0672, 0.1944, 0.4867], ["N", "2i", 0.1689, 0.4656, 0.6578], ["N", "2i", 0.1962, 0.1912, 0.3314], ["H", "2i", -0.0143, 0.1499, 0.8333], ["H", "2i", -0.0211, 0.0604, 0.1177], ["H", "2i", 0.1673, 0.9623, 0.1678], ["H", "2i", 0.1992, 0.3914, 0.7614], ["H", "2i", 0.2467, 0.6729, 0.2572], ["H", "2i", 0.3011, 0.8776, 0.6155], ["H", "2i", 0.3742, 0.2606, 0.4665], ["H", "2i", 0.5117, 0.3546, 0.5052], ["H", "2i", 0.4484, 1.0706, 0.7049], ["H", "2i", 0.4378, 0.979, 0.1562], ["H", "2i", 0.5545, 0.1272, 0.1471], ["H", "2i", 0.4963, 0.5744, 0.7005], ["Cl", "2i", 0.1765, 0.6365, 0.9616], ["Cl", "2i", 0.3422, 0.2786, 0.9292]], "relaxed_in": "r²SCAN+rVV10", "starting_structure": "a measured one from the Crystallography Open Database"}, "values": {"magnetic_order": "ferromagnetic", "kind_of_order_is_decided_in_this_method": false, "net_moment_μB_per_formula_unit": 1.0, "magnetisation_T": 0.041, "site_moments_μB": {"Cu": 0.61, "N1": 0.05, "N4": 0.05, "Cl1": 0.1, "Cl2": 0.07}, "list_of_orders": [{"order": "spins opposed in none of the Cu–Cu pairs at 4.08 Å, all at 5.49 Å, none at 7.26 Å and all at 7.43 Å", "energy_meV_per_magnetic_atom": -0.2}, {"order": "spins opposed in none of the Cu–Cu pairs at 4.08 Å, all at 5.49 Å, all at 7.26 Å and all at 7.43 Å", "energy_meV_per_magnetic_atom": -0.2}, {"order": "spins opposed in none of the Cu–Cu pairs at 4.08 Å, none at 5.49 Å, none at 7.26 Å and all at 7.43 Å", "energy_meV_per_magnetic_atom": -0.1}, {"order": "spins opposed in none of the Cu–Cu pairs at 4.08 Å, all at 5.49 Å, all at 7.26 Å and none at 7.43 Å", "energy_meV_per_magnetic_atom": -0.1}, {"order": "parallel spins", "energy_meV_per_magnetic_atom": 0}, {"order": "spins opposed in all of the Cu–Cu pairs at 4.08 Å, all at 5.49 Å, all at 7.26 Å and none at 7.43 Å", "energy_meV_per_magnetic_atom": 0.3}]}, "ground_state": {"method": "r²SCAN+rVV10", "program": "dft", "energy_above_hull_meV_per_atom": 232}, "notes_on_the_results": {"notes": ["By their coarse meshes of k-points, the list's energies can be several meV off.", "The lowest orders that were compared lie within 1 meV per magnetic atom of each other, so in this method the crystal would order only below about 10 K, if at all, unless other pairs of spins couple more strongly.", "Its volume ends 7% smaller than in the measured structure from which it began. The calculation leaves out thermal and zero-point expansion.", "The magnetic order is undecided, since the lowest states are too close to rank with confidence. One of them has opposed spins and no net moment, and the values are for another.", "No state is clearly lower than this one, of those found from 17 collinear starts. The list's distances and energies, per Cu, are from rougher runs with fewer k-points, on the structure relaxed from parallel spins. With the full k-points, and relaxed only where that promised a gain, the best other state lies 0.1 meV per Cu lower. That is so slight that parallel spins are shown by convention. The gap depends on the order: in r²SCAN+rVV10 and on the same k-points, another state, with opposed spins and no net moment, has a gap that is 0.05 eV wider. The list leaves out further states, from −0.1 up."]}}